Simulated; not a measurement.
{"subject": "Diffusion of one W adatom on Ta(110) with Ni in a quarter of its top layer", "series": ["Adatoms on Ta(110) with Ni in a quarter of its top layer, in which the adatom changes", "W adatoms on Ta(110), with a solute in a quarter of its top layer, in which the solute changes"], "substrate": "The cell has Ni₄Ta₆₀ and one adatom, in 11.37 × 11.37 Å at 109°, and is 22.4 Å high. It was cut from the bcc crystal (a = 3.281 Å in PBEsol), with close-packed rows along x, and its lowest 32 atoms are held. The added element's arrangement is a chosen model, p(2×2), and wasn't compared with others, such as mixed, clustered or misfitted ones. The clean slab was relaxed in each semilocal method, also from one random shake, which found nothing lower by over 0.02 eV. No other reconstruction was tried, whatever the real face does.", "method": {"PBEsol": "Plane-wave PAW in the DFT code, with a cutoff of 420 eV (the middle of a smooth one), 3 × 3 k-points centred on Γ, Gaussian smearing of 0.15 eV extrapolated to zero, and a dipole correction. Sites and saddles were run without spin, unless a test of each found a lower magnetic state. Each site and saddle is converged to 0.03 eV/Å on DFT's own forces, and each saddle's DFT curvature along its path is negative or nearly zero, unless a doubt says otherwise. Forces had an SCF tolerance of 1e-6 eV an atom, which is looser than the default. Each energy had the default, and the program's search for lower electronic states. In a magnetic slab that search keeps the order of the slab's moments.", "r²SCAN+rVV10": "Converged in the same way at its own lattice constant (+0.4%), with a cutoff of 510 eV. Its points began at PBEsol's, and it had no search of its own for other sites or paths.", "RPBE": "Converged in the same way at its own lattice constant (+1.8%), with a cutoff of 420 eV. Its points began at PBEsol's, and it had no search of its own for other sites or paths.", "search": "The learned potential PET-OMat-S v1.0.0, corrected to this case's 32 PBEsol points, proposed the structures. From 13 unlike places it found 3 sites and traced 6 paths between sites, and 5 exchanges with one surface atom, of which DFT followed the lowest if it came within about 0.6 eV of the hops. Every energy here is DFT's, but which sites a saddle joins, and the stability of each point in other directions, rest on that corrected potential.", "left_out": "The energies have no zero-point or thermal part, and no spin–orbit coupling. The cell is neutral, and the surface has no defects but those named."}, "known_errors": ["No measurement on a strained, capped, alloyed or partly covered metal was compared. Against 87 measured barriers on flat faces, mostly of metals, r²SCAN+rVV10's median error is 26% (0.08 eV), more often too high than too low, which misses our mark of 20%. Between cases that share an adatom or a substrate and differ by over 0.1 eV, it has the right order in 169 of 186 pairs, with a mean error of 47% of the mean difference. The measurements have errors too, and those of different laboratories sometimes differ severalfold. On the 67 that all three have, the median errors are 25% in r²SCAN+rVV10, 26% in PBEsol and 19% in RPBE.", "Against 26 measured adsorption energies of metal atoms, nearly all on metals, r²SCAN+rVV10's median error is 26% (0.53 eV; always guessing the measured median gives 15%), and it binds too strongly in 21. That misses our mark of 10%.", "A harder search from other starts, begun on another potential, was made for 24 random cases of this sort. It changed none of 31 barriers by over 0.03 eV, and 2 more had a value in only one of the searches. Rearranged structures are only met by chance, and it met one over 0.1 eV below the usual search's lowest in 1 of those cases. In one its lowest site was 1.6 eV (20%) higher.", "In 15 random cases on flat metals, two more layers with a finer k-mesh and more vacuum changed barriers by a mean of 0.01 eV (2% of their mean size) and at most 0.03 eV, and adsorption energies by a mean of 0.04 eV (1% or less of their mean size) and at most 0.14 eV. In 1 case the larger cell gave no barrier. In one more the two cells' lowest sites were unlike structures, 2.8 eV apart.", "In 11 random cases on flat metals, a wider cell changed barriers by a mean of 0.01 eV (3% of their mean size) and at most 0.07 eV, and adsorption energies by a mean of 0.04 eV (1% of their mean size) and at most 0.11 eV. In one more the two cells' lowest sites were unlike structures, 1.1 eV apart."], "meanings": "An adsorption energy is from the clean slab and the free atom, and is negative where the atom binds. A barrier for hopping is the highest saddle on the lowest route that was found from the adatom's lowest site to a copy of it, less that site's energy. A structure counts as rearranged, and not as a site, if an atom of the slab has left its place, or if the adatom lies over 2 Å below where it would touch the slab from above (by covalent radii). In an exchange the adatom takes a surface atom's place, and that atom becomes the adatom. Its barrier also counts from the lowest site.", "doubts": ["Some of these results are doubtful; see the notes after them."], "energies_eV": {"barrier for hopping, in the easiest direction": {"PBEsol": 1.846, "r²SCAN+rVV10": 1.916, "RPBE": 1.627}, "barrier for exchange with a surface atom": {"PBEsol": 0.105, "r²SCAN+rVV10": 0.071, "RPBE": 0.172}, "adsorption energy": {"PBEsol": -7.366, "r²SCAN+rVV10": -6.612, "RPBE": -6.039}, "energy after an exchange, from the adatom's lowest site": {"PBEsol": -1.316}, "adsorption energy in the rearranged structure": {"PBEsol": -8.648}}, "agreement_between_methods": ["The barrier for hopping spans 0.289 eV among these 3 methods, or 16% of their mean size.", "The adsorption energy spans 1.327 eV among these 3 methods, or 20% of their mean size.", "Of the easiest hop and exchange, exchange is lower in PBEsol, r²SCAN+rVV10 and RPBE.", "They agree on the sign of each energy that more than one of them gives."], "routes_in_PBEsol": {"barrier for hopping, in the easiest direction": "Routes of this height span the whole plane. On the corrected potential one of them has 4 moves, of 0.6, 3.4, 1.9 and 0.6 Å, and advances by (-5.7, 0.0) Å.", "barrier for exchange with a surface atom": "On the corrected potential the Ni atom that is pushed out ends 3.1 Å from where the adatom was."}, "sites_and_saddles_in_PBEsol": {"lowest site": {"place": "a long bridge (the lattice's own site)", "nearest_neighbours_A": "1 Ni at 2.34, 1 Ta at 2.50, 2 Ta at 2.58", "height_over_the_clean_slab's_outermost_atom_A": 1.23, "most_displaced_atom_of_the_slab": "Ta, by 0.39 Å", "adatom's_Bader_charge_e": -0.44, "adatom's_Hirshfeld_moment_muB": 0.0, "change_in_the_work_function_eV": -0.16, "atoms_around_the_adatom_A": "W 0.00 0.00 0.00; Ni 1.08 1.52 -1.41; Ta -1.26 -1.78 -1.21; Ta 1.71 -1.51 -1.20; Ta -2.00 1.10 -1.20; Ta -0.10 -0.13 -3.26; Ta -0.10 3.92 -1.23; Ta 3.73 1.22 -1.23"}, "saddle of the hop": {"energy_over_the_lowest_site_eV": 1.846, "place": "a short bridge", "nearest_neighbours_A": "1 Ta at 2.38, 1 Ta at 2.41", "height_over_the_clean_slab's_outermost_atom_A": 1.81, "most_displaced_atom_of_the_slab": "Ta, by 0.21 Å", "adatom's_Bader_charge_e": -0.42, "adatom's_Hirshfeld_moment_muB": 0.0, "change_in_the_work_function_eV": -0.19, "adatom's_rough_share_of_the_motion_along_the_path": 0.86, "atoms_around_the_adatom_A": "W 0.00 0.00 0.00; Ta 0.47 -1.43 -1.85; Ta -0.60 1.44 -1.84; Ta -2.31 -1.17 -1.68; Ni 2.24 1.27 -2.00; Ta 3.29 -1.30 -1.78"}, "saddle of the exchange": {"energy_over_the_lowest_site_eV": 0.105, "nearest_neighbours_A": "1 Ni at 2.28, 1 Ta at 2.51, 1 Ta at 2.59, 1 Ta at 2.62, 1 Ta at 2.69", "height_over_the_clean_slab's_outermost_atom_A": 0.42, "most_displaced_atom_of_the_slab": "Ni, by 1.22 Å, with its neighbours 1 W at 2.28, 1 Ta at 2.38, 1 Ta at 2.44, 1 Ta at 2.46 Å", "adatom's_Bader_charge_e": -0.55, "adatom's_Hirshfeld_moment_muB": 0.0, "change_in_the_work_function_eV": 0.12, "adatom's_rough_share_of_the_motion_along_the_path": 0.44, "atoms_around_the_adatom_A": "W 0.00 0.00 0.00; Ni 0.68 2.15 -0.36; Ta 1.38 -2.07 -0.36; Ta -1.63 -1.99 -0.28; Ta -0.53 -0.43 -2.53; Ta -2.55 0.80 -0.36; Ta 2.32 -0.34 -2.52; Ta 3.33 1.12 -0.39; Ta -1.38 2.32 -2.48; Ta 1.48 2.39 -2.65; Ta 0.41 -3.08 -2.66"}, "end of the exchange": {"energy_over_the_lowest_site_eV": -1.316, "nearest_neighbours_A": "1 Ni at 2.40, 1 Ta at 2.68, 1 Ta at 2.74, 2 Ta at 2.80, 2 Ta at 2.82, 1 Ta at 3.15, 2 Ta at 3.16", "height_over_the_clean_slab's_outermost_atom_A": -0.04, "most_displaced_atom_of_the_slab": "Ni, by 2.49 Å, with its neighbours 1 W at 2.40, 1 Ta at 2.44, 1 Ta at 2.73, 1 Ta at 2.74 Å", "place": "in the place of the atom that it pushed out", "adatom's_Bader_charge_e": -0.56, "adatom's_Hirshfeld_moment_muB": 0.0, "change_in_the_work_function_eV": -0.02, "atoms_around_the_adatom_A": "W 0.00 0.00 0.00; Ni 0.96 1.36 1.73; Ta -0.91 -1.28 -2.17; Ta 0.99 1.40 -2.13; Ta -2.80 0.07 0.06; Ta 1.00 -2.61 0.06; Ta 2.81 0.14 0.12; Ta -0.80 2.70 0.12; Ta -1.82 -2.57 0.07; Ta -1.85 1.41 -2.14; Ta 1.95 -1.27 -2.14; Ta 2.00 2.82 0.08"}, "other site 1": {"energy_over_the_lowest_site_eV": 0.048, "nearest_neighbours_A": "1 Ni at 2.27, 1 Ta at 2.52, 1 Ta at 2.53, 1 Ta at 2.70, 1 Ta at 2.74", "height_over_the_clean_slab's_outermost_atom_A": 0.71, "most_displaced_atom_of_the_slab": "Ni, by 0.83 Å", "adatom's_Bader_charge_e": -0.56, "adatom's_Hirshfeld_moment_muB": 0.0, "change_in_the_work_function_eV": 0.04, "atoms_around_the_adatom_A": "W 0.00 0.00 0.00; Ni 1.68 1.25 -0.87; Ta -2.33 0.70 -0.65; Ta -1.22 -2.15 -0.55; Ta 1.75 -1.95 -0.64; Ta -0.07 -0.47 -2.70; Ta 0.06 3.60 -0.70; Ta -0.96 2.20 -2.81; Ta 2.81 -0.44 -2.83; Ta -2.89 -0.52 -2.95"}, "rearranged structure": {"energy_over_the_lowest_site_eV": -1.282, "nearest_neighbours_A": "1 Ni at 2.69, 1 Ta at 2.70, 1 Ta at 2.71, 2 Ta at 2.82, 2 Ta at 2.88, 1 Ta at 3.17, 1 Ta at 3.21", "height_over_the_clean_slab's_outermost_atom_A": -0.0, "most_displaced_atom_of_the_slab": "Ni, by 2.88 Å, with its neighbours 2 Ta at 2.41, 1 W at 2.69 Å", "adatom's_Bader_charge_e": -0.54, "adatom's_Hirshfeld_moment_muB": 0.0, "change_in_the_work_function_eV": -0.02, "atoms_around_the_adatom_A": "W 0.00 0.00 0.00; Ni 1.73 -1.22 1.67; Ta -0.97 -1.31 -2.16; Ta 0.91 1.35 -2.16; Ta -0.96 2.66 0.03; Ta -2.82 0.02 0.03; Ta 0.87 -2.74 0.01; Ta 2.88 0.10 0.01; Ta 1.88 -1.32 -2.19; Ta -1.92 1.36 -2.18; Ta -1.93 -2.64 0.04; Ta 1.85 2.71 0.04"}}, "clean_surface": {"work_function_eV": {"PBEsol": 4.45, "r²SCAN+rVV10": 4.49, "RPBE": 4.2}, "top_layer's_d_band_centre_from_the_Fermi_level_eV": {"PBEsol": {"Ni": -1.57, "Ta": 1.0}}, "largest_Hirshfeld_moment_of_an_atom_muB": {"PBEsol": 0.0, "r²SCAN+rVV10": 0.17, "RPBE": 0.0}}, "free_atom": {"moment_muB": {"PBEsol": 6.0, "r²SCAN+rVV10": 6.0, "RPBE": 6.0}, "note": "Each is that method's lowest state, while the real atom has 4 unpaired electrons (by ASE's table)."}, "notes_on_the_results": {"doubts": ["The search met a structure in which the atom has gone beneath the surface, or displaced or reacted with its atoms, and which is 1.28 eV lower in PBEsol. So any barriers are those of a metastable adatom, and the barrier to that structure, which wasn't calculated, may be lower.", "In PBEsol a path between sites that is lower than the hop leads down into a rearranged structure, on the corrected potential. It wasn't counted as a hop, so the atom may well sink or react before it hops, and no rates are given.", "The clean slab is magnetic in r²SCAN+rVV10 (up to 0.17 μB on an atom), but not in PBEsol and RPBE. That magnetism may be an error of the functional, which its values then carry."]}, "run_times": ["r²SCAN+rVV10 relaxation of a bulk metal in the DFT code (1 atoms): 12 s on 8 vCPUs (AMD EPYC).", "r²SCAN+rVV10 relaxation of a clean slab (64 atoms): 3,239 s on 16 vCPUs (AMD EPYC).", "PBEsol relaxation of a bulk metal in the DFT code (1 atoms): 8 s on 8 vCPUs (AMD EPYC).", "PBEsol relaxation of a clean slab, 2 runs (64 atoms): 139 to 510 s each on 16 vCPUs (AMD EPYC, Intel Xeon).", "search for sites and paths on the learned potential PET-OMat-S v1.0.0 (65 atoms): 144 s on 8 vCPUs (Intel Xeon).", "PBEsol single points that steer the search in the DFT code, 8 runs (65 atoms): 96 to 1,094 s each on 16 vCPUs (AMD EPYC, Intel Xeon).", "search for sites and paths on the learned potential PET-OMat-S v1.0.0, corrected to the DFT points so far, 3 runs (65 atoms): 292 to 505 s each on 8 vCPUs (AMD EPYC, Intel Xeon).", "PBEsol points that settle a minimum, and its search for lower states, in the DFT code, 4 runs (65 atoms): 572 to 957 s each on 16 vCPUs (AMD EPYC, Intel Xeon).", "PBEsol points that settle a saddle, and its search for lower states, in the DFT code, 2 runs (65 atoms): 835 to 1,404 s each on 16 vCPUs (AMD EPYC, Intel Xeon).", "PBEsol single point of a clean slab, with the search for lower states, in the DFT code (64 atoms): 562 s on 16 vCPUs (AMD EPYC).", "PBEsol states of a free atom in the DFT code (1 atoms): 13 s on 8 vCPUs (AMD EPYC).", "PBEsol single points for the adatom's vibrations in the DFT code, 2 runs (65 atoms): 363 to 1,044 s each on 16 vCPUs (AMD EPYC, Intel Xeon).", "single point of the clean slab, with no result as it ran out of memory: 2,282 s on 16 vCPUs (AMD EPYC 9755).", "r²SCAN+rVV10 single point of a clean slab, with the search for lower states, in the DFT code (64 atoms): 1,773 s on 32 vCPUs (AMD EPYC).", "r²SCAN+rVV10 states of a free atom in the DFT code (1 atoms): 32 s on 8 vCPUs (AMD EPYC).", "r²SCAN+rVV10 points that settle a minimum, and its search for lower states, in the DFT code, 2 runs (65 atoms): 4,098 to 4,629 s each on 16 vCPUs (AMD EPYC, Intel Xeon).", "r²SCAN+rVV10 points that settle a saddle, and its search for lower states, in the DFT code, 2 runs (65 atoms): 4,898 to 6,339 s each on 16 vCPUs (Intel Xeon).", "RPBE relaxation of a bulk metal in the DFT code (1 atoms): 9 s on 8 vCPUs (AMD EPYC).", "RPBE relaxation of a clean slab, 2 runs (64 atoms): 117 to 976 s each on 16 vCPUs (AMD EPYC, Intel Xeon).", "RPBE single point of a clean slab, with the search for lower states, in the DFT code (64 atoms): 598 s on 16 vCPUs (AMD EPYC).", "RPBE states of a free atom in the DFT code (1 atoms): 13 s on 8 vCPUs (AMD EPYC).", "RPBE points that settle a minimum, and its search for lower states, in the DFT code, 2 runs (65 atoms): 634 to 767 s each on 16 vCPUs (AMD EPYC, Intel Xeon).", "RPBE points that settle a saddle, and its search for lower states, in the DFT code, 2 runs (65 atoms): 944 to 1,411 s each on 16 vCPUs (AMD EPYC, Intel Xeon)."]}